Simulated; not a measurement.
{"formula": "Ni3AuSi6", "space_group": "R-3m", "property": "surface energy and work function", "of": {"face": "(0 0 0 1)", "terminations": ["Au, with Si at 1.60 Å beneath it as cut", "Si, with Ni at 0.94 Å beneath it as cut"]}, "method": {"name": "r²SCAN on a slab", "program": "dft", "known_error": "In our r²SCAN tests, work functions were 0.2 eV too low on average and up to 0.7 (37 faces of 16 crystals), and five elements' mean surface energies within 21% of measurement; compounds' are untested."}, "notes": ["The slab has no spin, so any moment that Ni would take up at the face is left out.", "The surface stress is rough: in our test on one face of a metal, it went from 0.8 to 1.9 N/m with the mesh and the thickness.", "The cut breaks 24.7 Au–Si (2.69 Å) and 8.2 Ni–Au (2.54 Å) bonds per nm², for the two new faces together.", "The slab's two sides differ, so its energy and stress are their means, and any pair of numbers is in the order of the terminations.", "The slab is bare and stoichiometric. A learned potential (PET-OMat) chose its cut and starting positions, from which r²SCAN relaxed it, with its middle held. A reconstruction may have been missed, and no other thickness was tried.", "The values leave out spin–orbit coupling."], "caution": "Some of these results are doubtful; see the notes after them.", "structure": {"cell": {"a": 3.749, "c": 33.659}, "sites": [["Ni", "3a", 0, 0, 0], ["Ni", "6c", 0, 0, 0.4245], ["Au", "3b", 0, 0, 0.5], ["Si", "6c", 0, 0, 0.0697], ["Si", "6c", 0, 0, 0.2142], ["Si", "6c", 0, 0, 0.3574]], "relaxed_in": "r²SCAN", "starting_structure": "a calculated one from the Materials Project", "slab": {"atoms": 20, "thickness_A": 11.2, "surface_cell": {"a": 3.75, "b": 6.49, "gamma": 90.0}}}, "values": {"mean_surface_energy_J_per_m2": 1.38, "work_function_eV": [4.86, 4.57], "mean_tensile_surface_stress_averaged_over_directions_N_per_m": -0.6, "outer_atoms_move_out_from_slab_middle_A": [{"Au": -0.03}, {"Si": -0.19}]}, "ground_state": {"method": "r²SCAN", "program": "dft", "energy_above_hull_meV_per_atom": 0, "magnetic_order": "none"}, "notes_on_the_results": {"notes": ["Relaxing forms new Au–Au bonds of 2.79 Å, and doubles the face's cell.", "It moves Au atoms by up to 1.2 Å, so the values are of a face that has rearranged, and may no longer end as it was cut."]}, "run_times": {"this_property": ["The learned potential PET-OMat, first guess at the structure, which DFT may not use (10 atoms): 8 s on 4 vCPUs (AMD EPYC).", "The learned potential PET-OMat, screening and relaxations of candidate slabs, 4 runs (at most 112 atoms): from 37 s (1 face) to 6.3 min (15 faces) on 16 vCPUs (AMD EPYC), summing to 9.9 min.", "r²SCAN relaxation in a fixed cell, 5 runs (cell with vacuum, 5 steps): from 29 s (20 atoms, 60 k-points) to 1.8 min (40 atoms, 40 k-points) on 16 vCPUs (AMD EPYC), summing to 6.1 min.", "r²SCAN single point, 9 runs: from 28 s (10 atoms, 1,575 k-points) to 2.7 min (80 atoms, 40 k-points, cell with vacuum) on 16 vCPUs (AMD EPYC), summing to 10 min.", "Together these used 7.0 vCPU-hours.", "These runs were for 5 cuts of its faces together."]}}